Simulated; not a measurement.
{"formula": "ZnGeAsP", "space_group": "I2_12_12_1", "property": "surface energy and band edges", "of": {"face": "(1 1 0)", "terminations": ["ZnGeAs2, with ZnGeP2 at 1.96 Å beneath it as cut", "ZnGeP2, with ZnGeAs2 at 1.96 Å beneath it as cut"]}, "method": {"name": "r²SCAN on a slab, with HSE06 for the band edges that are marked so", "program": "dft", "known_error": "In our tests on ten faces, ionisation energies were on average 0.4 eV off in HSE06 and 0.8 in r²SCAN, and up to 1.1 and 1.7 too low (MgO), and seven faces' affinities 0.3 and 0.4 eV off on average, and up to 0.9 and 1.2; the surface energy is untested."}, "notes": ["The band edges are the crystal's own, and leave out the face's states in the gap, which either side may hold.", "The cut breaks 2.3 Ge–As (2.42 Å), 2.3 Ge–P (2.35 Å), 2.3 Zn–As (2.44 Å) and 2.3 Zn–P (2.37 Å) bonds per nm², for the two new faces together.", "The slab's two sides differ, so its energy and stress are their means, and any pair of numbers is in the order of the terminations.", "The slab is bare and stoichiometric. A learned potential (PET-OMat) chose its cut and starting positions, from which r²SCAN relaxed it, with its middle held. A reconstruction may have been missed.", "The remaining notes are on the crystal's structure and ground state.", "The gap in r²SCAN is typically 20 to 30% too narrow, by our tests."], "structure": {"cell": {"a": 5.534, "b": 5.574, "c": 10.975}, "sites": [["Zn", "4c", 0, 0.25, 0.1166], ["Ge", "4c", 0, 0.25, 0.6223], ["As", "4a", 0.7533, 0, 0.25], ["P", "4b", 0.25, 0.992, 0]], "relaxed_in": "r²SCAN", "starting_structure": "a calculated one from the Materials Project", "slab": {"atoms": 40, "thickness_A": 19.6, "surface_cell": {"a": 6.75, "b": 6.75, "gamma": 108.8}}}, "values": {"mean_surface_energy_J_per_m2": 0.79, "ionisation_energy_eV": [5.2, 5.26], "electron_affinity_eV": [4.01, 4.07], "ionisation_energy_hse06_eV": [5.42, 5.47], "electron_affinity_hse06_eV": [3.77, 3.82], "empty_surface_states_below_conduction_bottom_eV": 0.59, "mean_tensile_surface_stress_averaged_over_directions_N_per_m": 0.7, "outer_atoms_move_out_from_slab_middle_A": [{"As": {"least": 0.14, "greatest": 0.42}, "Ge": -0.46, "Zn": -0.47}, {"P": {"least": 0.06, "greatest": 0.26}, "Zn": -0.37, "Ge": -0.41}]}, "ground_state": {"method": "r²SCAN", "program": "dft", "energy_above_hull_meV_per_atom": 7, "magnetic_order": "none"}, "run_times": {"this_property": ["The learned potential PET-OMat, first guess at the structure, which DFT may not use (8 atoms): 12 s on 4 vCPUs (Intel Xeon).", "The learned potential PET-OMat, screening and relaxations of candidate slabs, 3 runs (at most 128 atoms): from 45 s (1 face) to 2.6 min (14 faces) on 16 vCPUs (Intel Xeon), summing to 4.5 min.", "r²SCAN single point, 32 runs: from 18 s (16 atoms, 105 k-points) to 6.8 min (80 atoms, 54 k-points, cell with vacuum) on 16 vCPUs (AMD EPYC), summing to 51 min.", "r²SCAN single point, 8 runs: from 10 s (8 atoms, 63 k-points) to 55 s (16 atoms, 126 k-points) on 4 vCPUs (AMD EPYC), summing to 3.2 min.", "r²SCAN relaxation in a fixed cell, 14 runs (cell with vacuum): from 23 s (24 atoms, 9 k-points, 5 steps) to 7.5 min (80 atoms, 24 k-points, 6 steps) on 16 vCPUs (AMD EPYC), summing to 27 min.", "r²SCAN single point with band energies, 4 runs (cell with vacuum): from 87 s (40 atoms, 25 k-points, bands at 20 k-points) to 4.6 min (80 atoms, 15 k-points, bands at 17 k-points) on 16 vCPUs (AMD EPYC), summing to 11 min.", "r²SCAN single point with band energies, 2 runs (8 atoms, bands at 1 k-point): 8 s (48 k-points) and 12 s (5×5×5 k-mesh) on 4 vCPUs (AMD EPYC).", "HSE06 single point with band energies (8 atoms, 5×5×5 k-mesh, bands at 4 k-points): 42 s on 16 vCPUs (AMD EPYC).", "HSE06 single point, 6 runs (cell with vacuum): from 9.5 min (24 atoms, 9 k-points) to 3.4 h (48 atoms, 6 k-points) on 16 vCPUs (AMD EPYC), summing to 5.4 h.", "Together these used 112 vCPU-hours.", "These runs were for 7 cuts of its faces together."]}}